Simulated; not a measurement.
{"formula": "HfMnCo4", "space_group": "F-43m", "property": "optical response and colour of a metal", "method": {"name": "r²SCAN", "program": "dft", "known_error": "In our tests on 21 metals, its reflectance near 633 nm missed the measured one by 4 percentage points in the median, but by 19 to 28 in copper, TiN and AuAl₂, and in an earlier test by 38 in VN."}, "notes": ["The spectrum is that of independent particles, without local fields or spin–orbit coupling. The free electrons' damping isn't calculated, but taken as 0.1 eV. The transitions between bands are smeared by 0.1 eV, and their lifetimes, which would smooth peaks and dips, are left out.", "A reflectance is a flat surface's at normal incidence, and the colour is that of its mirror reflection in daylight. They and ε are means over polarisations. The film is free-standing and has that mean ε, and the sunlight is AM1.5G. The sphere is far smaller than the wavelength, and a value for a range is a mean over photon energy. The dip is the lowest clear local minimum from 390 to 750 nm, and its place is only rough.", "These are the figures of the magnetic order that is given, and can change much with that order. The plasma energy and colour can be far off if the moments are false.", "The lowest plasmon is taken as the first energy at which ε₁ rises through zero with an ε₂ under 2, or under 5 if that zero is sharp. The strongest peak of energy loss can lie far higher. Over 8 eV ε₁ often grazes zero, so the plasmon can be many eV wide, and another zero could have counted. Its energy hasn't been tested against measurement.", "The remaining notes are on the crystal's structure and ground state.", "r²SCAN can give a metal moments that are too large, or that the real one lacks, and can choose the wrong order."], "structure": {"cell": {"a": 6.754}, "sites": [["Hf", "4a", 0, 0, 0], ["Mn", "4c", 0.25, 0.25, 0.25], ["Co", "16e", 0.6247, 0.6247, 0.6247]], "relaxed_in": "r²SCAN", "starting_structure": "a calculated one from the Open Quantum Materials Database"}, "values": {"unscreened_plasma_energy_of_free_electrons_eV": 3.99, "lowest_plasmon_eV": 9.57, "interband_onset_eV": null, "reflectance_percent": {"450 nm": 55, "550 nm": 58, "633 nm": 62, "650 nm": 62}, "permittivity_at_633_nm": {"ε1": -5.4, "ε2": 26}, "dip_in_reflectance": {"wavelength_nm": 480, "reflectance_percent": 53}, "interband_ε2": {"0.5 eV": 46, "0.75 eV": 45, "1 eV": 60, "1.25 eV": 48, "1.5 eV": 33, "2 eV": 25, "3 eV": 16, "5 eV": 9.4}, "plasmonic_quality_−ε1/ε2_at_633_nm": 0.21, "colour_CIELAB": {"L*": 81, "a*": 2, "b*": 4, "C*": 4}, "sunlight_absorbed_by_an_opaque_piece_percent": 37, "daylight_through_a_10_nm_film_percent": 21, "absorption_of_a_small_sphere_in_water_um2_per_um3": {"400 to 700 nm": 14, "700 to 1350 nm": 3.8}, "mean_interband_ε2_from_800_to_2500_nm": 48}, "ground_state": {"method": "r²SCAN", "program": "dft", "energy_above_hull_meV_per_atom": 0, "magnetic_order": "ferromagnetic"}, "notes_on_the_results": {"notes": ["The mean ε₁ first rises through zero at 0.63 eV, but with an ε₂ of 48 that is too damped to count as a plasmon. The lowest zero that is sharp, or has little loss, is the plasmon at 9.57 eV.", "Up to 8 eV, the mean ε₂ of the transitions between bands has a local peak of 60 at 1.0 eV. It is already over 1 at 0.3 eV, the lowest energy that is looked at, so no onset is given. A clear window, in which it stays under 1 just above the plasmon, is looked for only where the plasmon lies under 5 eV.", "The absorption of a small sphere of it in water has no strong, clear peak between 0.5 and 5 eV, but rises to 56 μm² per μm³ by 5 eV. The sphere's plasmon needs ε₁ near −3.5 and a small ε₂."]}, "run_times": {"this_property": ["r²SCAN single point with independent-particle optics (6 atoms, 11×11×11 k-mesh, 55 empty bands, k·p interpolation between the k-points, spin-polarised): 11 min on 4 vCPUs (AMD EPYC)."]}}